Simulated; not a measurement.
{"formula": "NiS2", "space_group": "Pa-3", "property": "the elastic constants, and the bulk, shear and Young's moduli", "method": {"name": "small strains, starting from the crystal as relaxed in OFR2", "program": "VASP 6.6.1", "run_in": "OFR2", "as_run": ["VASP strained the relaxed crystal, in OFR2."], "in_general": "The cell is strained slightly along each independent direction, its atoms are relaxed, and the elastic constants are read from the stresses, in the ground state's own method and magnetic order. The moduli are Hill's means for a dense polycrystal at 0 K. They say how a perfect crystal gives at first, and nothing of when it yields or breaks. Our DFT code, VASP or ABINIT gives the forces and stresses, and our own scripts fit the constants to them. Outside our DFT code they also relax the atoms, and they correct VASP's stress for its cutoff.", "caveats": ["The ground state's runs didn't search the filling of the open d or f shell, so a state of lower energy, perhaps with a gap, may have been missed."]}, "notes": ["VASP strained the relaxed crystal, in OFR2."], "structure": {"cell": {"a": 5.61}, "sites": [["Ni", "4a", 0, 0, 0], ["S", "8c", 0.3922, 0.3922, 0.3922]], "relaxed_in": "OFR2", "starting_structure": "a measured one from the Crystallography Open Database"}, "values": {"bulk_modulus_in_GPa": 101, "shear_modulus_in_GPa": 65, "Young's_modulus_in_GPa": 160}, "notes_on_the_results": {"notes": ["Elastic constants in GPa (atoms relaxed under strains of about 2%, averaged over magnetic domains): C₁₁ = 188, C₁₂ = 57.4, C₄₄ = 64.1.", "A polycrystal, by Hill's mean: bulk modulus 101 GPa, shear modulus 64.5 GPa, Young's modulus 160 GPa, Poisson's ratio 0.24."]}, "run_times": {"this_calculation": ["The learned potential PET-OMat, finite-difference Hessian to precondition DFT's relaxation, 7 runs (12 atoms): 9 to 11 s each on 4 vCPUs (Intel Xeon), summing to 71 s.", "VASP, OFR2 relaxation in a fixed cell for the elastic constants, 7 runs (12 atoms, 1,210 k-points, spin-polarised): from 38 min to 2.0 h (both of those: 4 steps) on 32 vCPUs, summing to 8.1 h.", "Together these used 260 vCPU-hours."]}}